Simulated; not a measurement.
{"formula": "C8H8Cu2N8", "space_group": "P2_1/c", "property": "point defect", "of": {"defect": "Cu vacancy"}, "method": {"name": "r²SCAN+rVV10 supercell at one k-point, searched from several starting structures in PBEsol, corrected for its size, and set against HSE06's band edges", "program": "VASP 6.6.1, with our DFT code for the band edges and the permittivity, and pydefect 0.10.1 for the correction"}, "notes": ["Charges from +3 to −1 were calculated, in a supercell of 104 atoms whose images lie 8.4 Å apart. There, at one mean-value k-point, away from Γ, VASP relaxed 14 defect structures with PBEsol, and then, with r²SCAN+rVV10, the best at each charge that the defect held. A relaxation stops, often at its first step in the second functional, once it is predicted to gain under 4 meV more in the first or 8 meV in the second, and that gain is counted. One that runs out of steps may have up to 50 meV left. The size correction (after Kumagai and Oba) uses a static permittivity of 3.6 to 3.9 by axis.", "Only the nearest neighbours are listed, so longer bonds may be left out.", "The remaining notes are on the crystal's structure and ground state.", "The gap in r²SCAN+rVV10 is typically 20 to 30% too narrow, by our tests."], "caution": "Some of these results are doubtful; see the notes after them.", "values": {"stable_charges": null, "transition_levels": null, "formation_energy_with_fermi_level_at_valence_band_top_eV": null, "formation_energy_with_fermi_level_in_mid_gap_eV": null}, "structure": {"cell": {"a": 5.961, "b": 12.711, "c": 8.429, "beta": 118.93}, "sites": [["Cu", "4e", 0.038, 0.1526, 0.4962], ["C", "4e", 0.0302, 0.0286, 0.0878], ["C", "4e", 0.0597, 0.2461, 0.3364], ["C", "4e", 0.4382, 0.5622, 0.8049], ["C", "4e", 0.479, 0.1013, 0.2545], ["N", "4e", 0.0555, 0.2013, 0.7207], ["N", "4e", 0.2914, 0.5657, 0.1319], ["N", "4e", 0.304, 0.0234, 0.2118], ["N", "4e", 0.3176, 0.0388, 0.6004], ["H", "4e", 0.0227, 0.6115, 0.4368], ["H", "4e", 0.0694, 0.0083, 0.8468], ["H", "4e", 0.3504, 0.637, 0.8017], ["H", "4e", 0.4294, 0.1803, 0.202]], "relaxed_in": "r²SCAN+rVV10", "starting_structure": "a measured one from the Crystallography Open Database"}, "ground_state": {"method": "r²SCAN+rVV10", "program": "our DFT code", "energy_above_hull_meV_per_atom": 247, "magnetic_order": "none"}, "notes_on_the_results": {"notes": ["The band edges are HSE06's, by our DFT code, 4.1 eV apart. Aligned by the mean electrostatic potential, HSE06's valence-band top lies 0.82 eV below r²SCAN+rVV10's, and its conduction-band bottom 0.51 eV above r²SCAN+rVV10's, whose gap is 2.76 eV with the supercell's settings. Unless it is said below, a deep level stays put while those edges move, so its depth changes by that edge's shift.", "The defect's levels aren't settled, since at a charge of +1 a run didn't finish or didn't settle, and at a charge of +3 the whole cell rearranged. Started from the same rearrangement, the perfect supercell gains nothing that matters in PBEsol, so the rearrangement is the defect's own, and reaches too far for this cell.", "The study goes on without counting those runs of the defect, so none of the numbers below is settled. That leaves no calculated state at a charge of +3, though one there may be stable. It may lie far lower, so any formation energy below may be far too high, and any charge beyond those that were calculated is a guess. As the Fermi level rises through the gap, the defect's charge goes from 0 to −1. (0/−1) isn't settled: at a charge of 0, no state was found that holds its hole, but with a calculated band mass of 4.3 free-electron masses that would be bound too tightly for a hydrogen-like model. It isn't known whether the defect can turn positive.", "At a charge of −1, one N atom nearby moves 1.3 Å away from the site, and then has 1 C at 1.18 Å.", "Formation energy, not settled: 1.59 eV with the Fermi level in mid-gap (3.39 eV or less at the valence-band top and −0.45 eV at the conduction-band bottom), with a chemical potential, counted from the element at 0 K, of 0.00 eV for Cu, in equilibrium with elemental C, elemental Cu and solid C₃H₆N₆. By these energies the crystal can't form from H₂ and N₂ at 1000 K and 1 bar (−0.71 eV for H and −1.03 eV for N), so, of the growths that its competing phases allow, the one that needs the least of those gases is taken, whether or not it is the best. Where the energy is below zero, the defect would form until it had moved the Fermi level. These energies put the crystal 247 meV per atom above its competing phases of other formulas, so it is taken as level with them, which narrows the chemical potentials' range or fixes them.", "At a charge of +3 and +1 at least one starting structure didn't settle, or rearranged the whole cell, and is left out.", "These further numbers aren't settled. By r²SCAN+rVV10's own states, at +1, 0 and −1, (0/−1) lies 0.57 eV inside the valence band."], "on_the_method": {"known_error": "This sort of defect wasn't checked systematically, but donors' levels deeper than 0.1 eV were 0.4 eV from measured ones on average, and anion vacancies' 0.6 eV; formation energies were 0.5 eV off for Schottky and Frenkel pairs, nearly all in halides, and a like calculation of neutral oxygen vacancies was 0.8 eV off."}}, "run_times": {"this_property": ["Our DFT code, r²SCAN single point, 2 runs (52 atoms): 8 s (24 k-points) and 11 s (90 k-points) on 16 vCPUs (AMD EPYC).", "Our DFT code, r²SCAN single point with band energies, 3 runs (52 atoms): from 10 s (24 k-points, bands at 22 k-points) to 23 s (24 k-points, bands at 60 k-points) on 16 vCPUs (AMD EPYC), summing to 43 s.", "Our DFT code, HSE06 single point with band energies (52 atoms, 24 k-points, bands at 4 k-points): 3.0 min on 32 vCPUs (AMD EPYC).", "Our DFT code, r²SCAN DFPT Γ-point phonons, permittivity and Born charges with their ground state (52 atoms, 40 k-points, further k-points of its own for the field's response): 3.8 min on 16 vCPUs (AMD EPYC).", "pydefect, finite-size charge corrections, 16 runs: 2 to 3 s each on 4 vCPUs (AMD EPYC), summing to 36 s.", "Its runs, timed or not, include those on the perfect crystal, and any on an element, but not those behind its hull of competing phases."]}}